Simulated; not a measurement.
{"formula": "GaAl3N4", "space_group": "Cm", "property": "core-level binding energy in X-ray photoemission", "of": {"line": "N 1s"}, "method": {"name": "HSE06 without the valence electrons' spin–orbit coupling, with a core electron taken out of one atom in a supercell of 72 atoms, and the valence electrons relaxed (ΔSCF)", "program": "dft", "known_error": "In our tests without moments, this calculation in HSE06 missed 25 measured lines of B to Ti by 0.45 eV on average, mostly on the low side."}, "notes": ["The hole leaves the supercell charged. The DFT code adds 0.51 eV for its periodic images, with the electrons' permittivity of 4.4 to 4.6 that it gives in r²SCAN.", "Counted from the valence band's top, an energy tells as much of that top as of the atom's charge, and a spectrum that is counted from the Fermi level would lie higher.", "The sites of N are numbered as the structure lists them, and a value without a site is the mean over its atoms.", "The energies are the calculation's own, with no measured line to set their scale. In the supercell, the DFT code's search for a lower state of the electrons was off. Satellites, vibrations and surfaces are left out.", "The remaining notes are on the crystal's structure and ground state.", "The gap in r²SCAN is typically 20 to 30% too narrow, by our tests."], "values": {"binding_energy_from_the_valence_band_top_eV": 394.04, "binding_energy_from_the_valence_band_top_by_site_eV": {"N1": 394.04, "N2": 394.04, "N3": 394.05, "N4": 394.03}, "counted_from": "the valence band's top"}, "structure": {"cell": {"a": 11.437, "b": 3.125, "c": 5.41, "beta": 118.23}, "sites": [["Ga", "2a", 0, 0, 0], ["Al", "2a", 0.2479, 0, 0.5825], ["Al", "2a", 0.4992, 0, 0.4999], ["Al", "2a", 0.7503, 0, 0.0836], ["N", "2a", 0.1937, 0, 0.1936], ["N", "2a", 0.4357, 0, 0.7633], ["N", "2a", 0.6886, 0, 0.6899], ["N", "2a", 0.9389, 0, 0.2791]], "relaxed_in": "r²SCAN", "starting_structure": "an ordered model of a disordered alloy, made by putting other elements into a structure from the Materials Project or the Crystallography Open Database and relaxing it with the learned potential PET-OMat"}, "ground_state": {"method": "r²SCAN", "program": "dft", "energy_above_hull_meV_per_atom": 5, "magnetic_order": "none"}, "notes_on_the_results": {"notes": ["The same calculation in plain r²SCAN gives a mean of 395.07 eV. Part of that difference is the core's own, and alike in all of the element's crystals."]}, "run_times": {"this_property": ["HSE06 single point (8 atoms, 48 k-points): 8 s on 16 vCPUs (AMD EPYC).", "r²SCAN DFPT permittivity and Born charges with their ground state (8 atoms, 120 k-points, further k-points of its own for the field's response): 10 s on 16 vCPUs (AMD EPYC).", "pydefect, image-charge correction: 1 s on 4 vCPUs (Intel Xeon).", "HSE06 ΔSCF core-level binding energy from a ground state and a spin-polarised core-hole run, 4 runs (72 atoms, 6 k-points): 18 to 24 min each on 16 vCPUs (AMD EPYC), summing to 82 min.", "r²SCAN single point (8 atoms, 54 k-points): 6 s on 4 vCPUs (AMD EPYC).", "r²SCAN ΔSCF core-level binding energy from a ground state and a spin-polarised core-hole run, 4 runs (72 atoms, 6 k-points): 59 to 73 s each on 16 vCPUs (AMD EPYC), summing to 4.4 min.", "Together these used 23 vCPU-hours."]}}